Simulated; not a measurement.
{"formula": "Ca3Te2Se", "space_group": "Immm", "property": "spin–orbit splittings at the band edges", "method": {"name": "r²SCAN with spin–orbit coupling", "program": "dft", "known_error": "In our tests on 11 semiconductors with no atom heavier than tellurium, r²SCAN's split-off energies were typically 5% under the measured ones (in Carrier and Wei, arXiv:cond-mat/0403409), while its gaps are usually too narrow, and its spin splittings have had only one test against measurement (Sakano et al., arXiv:1205.3005)."}, "notes": ["The bands, and so the gap, were made self-consistent with spin–orbit coupling, with no atom moved.", "The crystal has an inversion, which with time reversal keeps every level twofold, so no band's spins are split.", "Coordinates of k are in the reciprocal axes of the conventional cell.", "The remaining notes are on the crystal's structure and ground state.", "The gap in r²SCAN+rVV10 is typically 20 to 30% too narrow, by our tests.", "With spin–orbit coupling a gap in r²SCAN+rVV10 is usually too narrow, so it needn't be nearer the real one than the gap without."], "values": {"r²SCAN_gap_without_the_coupling_eV": 1.93, "r²SCAN_gap_with_the_coupling_eV": 1.73, "valence_top_at": "Γ", "conduction_bottom_at": "zone-boundary point k = (0.5, 0, 0.5)", "valence_split_off_energy_eV": 0.75, "valence_spin_splitting_meV": 0, "valence_spin_splitting_coefficient_α_eV_Å": 0, "conduction_spin_splitting_meV": 0, "conduction_spin_splitting_coefficient_α_eV_Å": 0}, "structure": {"cell": {"a": 4.372, "b": 6.224, "c": 13.181}, "sites": [["Ca", "2a", 0, 0, 0], ["Ca", "4i", 0, 0, 0.345], ["Te", "4j", 0.5, 0, 0.1692], ["Se", "2d", 0.5, 0, 0.5]], "relaxed_in": "r²SCAN+rVV10", "starting_structure": "a calculated one from the Alexandria database"}, "ground_state": {"method": "r²SCAN+rVV10", "program": "dft", "energy_above_hull_meV_per_atom": 23, "magnetic_order": "none"}, "notes_on_the_results": {"notes": ["Without the coupling, the valence edge at Γ has three levels within 195 meV. With it, the second pair of levels there lies 136 meV lower than the first, and the third 833 meV lower. That fits one threefold level which the crystal field has split, with a split-off energy of 752 meV, though the levels' orbitals weren't examined.", "Without the coupling, the conduction edge isn't a threefold level that lies clear of the other bands, so it gets no split-off energy."]}, "run_times": {"this_property": ["r²SCAN single point, 2 runs (6 atoms): 6 s (48 k-points) and 9 s (192 k-points) on 4 vCPUs (AMD EPYC).", "r²SCAN single point with band energies, 2 runs (6 atoms, 48 k-points): 7 s (bands at 24 k-points) and 15 s (bands at 78 k-points) on 4 vCPUs (AMD EPYC).", "r²SCAN+SOC single point with band energies (6 atoms, 48 k-points, with a search for the band edges over many further k-points): 10 s on 16 vCPUs (AMD EPYC).", "Together these used 5.1 vCPU-minutes."]}}